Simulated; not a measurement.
{"formula": "Th(AsO4)Br", "space_group": "C2/m", "property": "electric field gradients and quadrupole couplings", "method": {"name": "r²SCAN", "program": "dft", "known_error": "In our tests on 74 crystals, 83 quadrupole couplings of various elements lay typically 10% from the measured ones, and within 25% four times in five, though small ones can be far off."}, "notes": ["The gradients are for atoms at rest. Vzz is the tensor's principal value of largest size. A coupling is the size of eQVzz/h, for the isotope's tabulated quadrupole moment Q (Stone, IAEA, INDC(NDS)-0833, 2021). A site's number counts its element's sites in the structure's order.", "Spin–orbit coupling is left out, which can move the gradients at and beside Th. In our tests it moved some heavy elements' by next to nothing, and Bi's in Bi₂Se₃ by over half.", "We haven't compared a gradient at Th with measurement, so the known error doesn't cover it.", "The remaining notes are on the crystal's structure and ground state.", "The gap in r²SCAN is typically 20 to 30% too narrow, by our tests."], "structure": {"cell": {"a": 10.423, "b": 7.156, "c": 6.86, "beta": 104.85}, "sites": [["Th", "4i", 0.2437, 0, 0.1475], ["As", "4i", 0.3656, 0, 0.7356], ["O", "4i", 0.2913, 0, 0.4898], ["O", "4i", 0.4701, 0, 0.2223], ["O", "8j", 0.1893, 0.3199, 0.1425], ["Br", "4i", 0.0211, 0, 0.7568]], "relaxed_in": "r²SCAN", "starting_structure": "a calculated one from the Alexandria database"}, "values": {"sites": {"Th": {"Vzz_1e21_V_per_m2": 7.74, "asymmetry": 0.29, "isotope": "229Th", "quadrupole_coupling_size_MHz": 582, "highest_NQR_line_MHz": 172}, "As": {"Vzz_1e21_V_per_m2": 6.06, "asymmetry": 0.45, "isotope": "75As", "quadrupole_coupling_size_MHz": 45.6, "highest_NQR_line_MHz": 23.5}, "O1": {"Vzz_1e21_V_per_m2": 13.5, "asymmetry": 0.21, "isotope": "17O", "quadrupole_coupling_size_MHz": 8.38, "highest_NQR_line_MHz": 2.49}, "O2": {"Vzz_1e21_V_per_m2": 14.1, "asymmetry": 0.1, "isotope": "17O", "quadrupole_coupling_size_MHz": 8.7, "highest_NQR_line_MHz": 2.61}, "O3": {"Vzz_1e21_V_per_m2": 12.3, "asymmetry": 0.31, "isotope": "17O", "quadrupole_coupling_size_MHz": 7.64, "highest_NQR_line_MHz": 2.25}, "Br": {"Vzz_1e21_V_per_m2": 10.0, "asymmetry": 0.54, "Vzz_axis": "towards a neighbouring O", "isotope": "79Br", "quadrupole_coupling_size_MHz": 74.7, "highest_NQR_line_MHz": 39.1}}}, "ground_state": {"method": "r²SCAN", "program": "dft", "energy_above_hull_meV_per_atom": 0, "magnetic_order": "none"}, "notes_on_the_results": {"notes": ["By Löwdin's projections, Br's p orbital along the axis of Vzz holds 1.72 electrons, and the two across it 1.84 each on average. These counts move charge from anions to cations, so they compare only between sites with like neighbours, and to about 0.03 electron. In our tests an imbalance of under 0.2 electron followed the gradient poorly."]}, "run_times": {"this_property": ["r²SCAN single point with electric field gradients (14 atoms, 180 k-points): 9 s on 16 vCPUs (Intel Xeon).", "r²SCAN single point (14 atoms, 180 k-points): 17 s on 16 vCPUs (Intel Xeon).", "Together these used 6.9 vCPU-minutes."]}}